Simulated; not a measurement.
{"series": "Capture at the levels of v_C–H_i in diamond", "what_changes": "the charge", "about": "These values are gathered from the members' own records, and the series may have further members that aren't given here. A pair of members is compared in the methods that have both. The methods disagree on it if two put it in opposite orders, each by more than any stated margin, and it's otherwise too close to tell if one is within that margin. Signs are counted likewise. A percentage is null where the mean size is within the margin. Agreement between methods doesn't show that they're right.", "quantities": [{"quantity": "the level above the valence band, in eV", "methods_and_checks": ["DFT, in supercells of 120 to 224 sites, with the screened hybrid HSE06, r²SCAN with 1/ε∞ of exact exchange (DD-r²SCAN), the middle-range hybrid HISS and plain r²SCAN. Each has its own band edges and its own curves, along the line between the two charges' minima. A small v is a vacancy. HSE06's levels passed their lab check, missing 55 measured ones, mostly in Si, Ge and GaN, by 0.13 eV on average (10% of the gap), while HISS's and r²SCAN's failed it. HSE06's differences within a host missed by 0.14 eV, nearly their own mean size, its only three in oxides were about 0.4 eV too shallow, and no gate oxide or silicon nitride was checked."], "members": [{"member": "(+1/0)", "note": "Its own record has further notes.", "HSE06": 0.56, "DD-r²SCAN": 0.47, "HISS": 0.5, "r²SCAN": 0.22}, {"member": "(0/-1)", "note": "Its own record has further notes.", "HSE06": 2.36, "DD-r²SCAN": 2.59, "HISS": 2.88, "r²SCAN": 1.9}, {"member": "(-1/-2)", "HSE06": 4.44, "DD-r²SCAN": 4.61, "HISS": 4.92, "r²SCAN": 3.88}], "agreement": {"margin": 0.03, "all methods": {"on_each_member's_sign": {"agree": 3, "disagree": 0}, "on_each_pair's_order": {"agree": 3, "disagree": 0}}, "DD-r²SCAN against HSE06": {"on_each_member's_sign": {"agree": 3, "disagree": 0}, "on_each_pair's_order": {"agree": 3, "disagree": 0}, "mean_difference": 0.103, "mean_absolute_difference_as_percent_of_the_mean_size": 6.7, "mean_absolute_difference_in_changes_between_members_as_percent_of_their_mean_size": 8.2}, "HISS against HSE06": {"on_each_member's_sign": {"agree": 3, "disagree": 0}, "on_each_pair's_order": {"agree": 3, "disagree": 0}, "mean_difference": 0.313, "mean_absolute_difference_as_percent_of_the_mean_size": 14.4, "mean_absolute_difference_in_changes_between_members_as_percent_of_their_mean_size": 14.9}, "r²SCAN against HSE06": {"on_each_member's_sign": {"agree": 3, "disagree": 0}, "on_each_pair's_order": {"agree": 3, "disagree": 0}, "mean_difference": -0.453, "mean_absolute_difference_as_percent_of_the_mean_size": 18.5, "mean_absolute_difference_in_changes_between_members_as_percent_of_their_mean_size": 5.7}}}, {"quantity": "the mean of the two charges' relaxation energies, in eV", "methods_and_checks": ["DFT, in supercells of 120 to 224 sites, with the screened hybrid HSE06, r²SCAN with 1/ε∞ of exact exchange (DD-r²SCAN), the middle-range hybrid HISS and plain r²SCAN. Each has its own band edges and its own curves, along the line between the two charges' minima. A small v is a vacancy. These missed their lab check: 20 in HSE06, mostly in GaN, were too large by 0.17 eV on average (53% of their mean), as an offset and not a factor, though changes within a host were good to 28%."], "members": [{"member": "(+1/0)", "note": "Its own record has further notes. In DD-r²SCAN v_C–H_i(+1) changes its electronic state on the way to the valence band, probably as its remaining electron hops to the carrier's atom.", "HSE06": 0.13, "DD-r²SCAN": 0.14, "HISS": 0.19, "r²SCAN": 0.12}, {"member": "(0/-1)", "note": "Its own record has further notes.", "HSE06": 0.11, "DD-r²SCAN": 0.12, "HISS": 0.13, "r²SCAN": 0.1}, {"member": "(-1/-2)", "HSE06": 0.15, "DD-r²SCAN": 0.14, "HISS": 0.14, "r²SCAN": 0.13}], "agreement": {"margin": 0.03, "all methods": {"on_each_member's_sign": {"agree": 3, "disagree": 0}, "on_each_pair's_order": {"agree": 0, "disagree": 0, "too_close_to_tell": 3}}, "DD-r²SCAN against HSE06": {"on_each_member's_sign": {"agree": 3, "disagree": 0}, "on_each_pair's_order": {"agree": 0, "disagree": 0, "too_close_to_tell": 3}, "mean_difference": 0.00333, "mean_absolute_difference_as_percent_of_the_mean_size": 7.7, "mean_absolute_difference_in_changes_between_members_as_percent_of_their_mean_size": null}, "HISS against HSE06": {"on_each_member's_sign": {"agree": 3, "disagree": 0}, "on_each_pair's_order": {"agree": 0, "disagree": 0, "too_close_to_tell": 3}, "mean_difference": 0.0233, "mean_absolute_difference_as_percent_of_the_mean_size": 23.1, "mean_absolute_difference_in_changes_between_members_as_percent_of_their_mean_size": null}, "r²SCAN against HSE06": {"on_each_member's_sign": {"agree": 3, "disagree": 0}, "on_each_pair's_order": {"agree": 0, "disagree": 0, "too_close_to_tell": 3}, "mean_difference": -0.0133, "mean_absolute_difference_as_percent_of_the_mean_size": 10.3, "mean_absolute_difference_in_changes_between_members_as_percent_of_their_mean_size": null}}}]}